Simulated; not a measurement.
{"series": "Ions by the loss of Me from MMe(OEt), in the gas", "what_changes": "the central atom, M", "about": "These values are gathered from the members' own records, and the series may have further members that aren't given here. A pair of members is compared in the methods that have both. The methods disagree on it if two put it in opposite orders, each by more than any stated margin, and it's otherwise too close to tell if one is within that margin. Signs are counted likewise. A percentage is null where the mean size is within the margin. Agreement between methods doesn't show that they're right.", "quantities": [{"quantity": "the threshold at 0 K of dissociative attachment, with the electron on what is lost, in eV", "methods_and_checks": ["A threshold is the least energy that an electron has to bring for the parts at rest, with no barrier or resonance calculated, and a negative one means that the step gives out energy. Single points in PySCF, in a triple-zeta basis with diffuse functions (quadruple zeta for CCSD(T)), on ωB97X-D3(BJ) structures, with a shared spin–orbit shift and, unless the value is vertical, zero-point energy. A member may never have been made. Each ion has the lowest form that any start reached. Other isomers weren't searched for, and may lie lower. Thresholds of attachment aren't checked against measurements."], "members": [{"member": "e⁻ + ZnMe(OEt) → Zn(OEt) + CH3⁻", "ωB97M-V": 3.2, "PBE0-D3(BJ)": 3.19, "r²SCAN-D4": 3.13, "B2GP-PLYP-D3(BJ)": 3.19, "CCSD(T)": 3.24}, {"member": "e⁻ + BMe(OEt) → B(OEt) + CH3⁻", "ωB97M-V": 2.22, "PBE0-D3(BJ)": 2.68, "r²SCAN-D4": 2.68, "B2GP-PLYP-D3(BJ)": 2.43, "CCSD(T)": 2.23}, {"member": "e⁻ + AlMe(OEt) → Al(OEt) + CH3⁻", "ωB97M-V": 1.19, "PBE0-D3(BJ)": 1.54, "r²SCAN-D4": 1.61, "B2GP-PLYP-D3(BJ)": 1.39, "CCSD(T)": 1.28}, {"member": "e⁻ + GaMe(OEt) → Ga(OEt) + CH3⁻", "ωB97M-V": 0.8, "PBE0-D3(BJ)": 1.02, "r²SCAN-D4": 1.04, "B2GP-PLYP-D3(BJ)": 0.91, "CCSD(T)": 0.82}, {"member": "e⁻ + InMe(OEt) → In(OEt) + CH3⁻", "ωB97M-V": 0.61, "PBE0-D3(BJ)": 0.75, "r²SCAN-D4": 0.77, "B2GP-PLYP-D3(BJ)": 0.58, "CCSD(T)": 0.54}, {"member": "e⁻ + SiMe(OEt) → Si(OEt) + CH3⁻", "ωB97M-V": 3.16, "PBE0-D3(BJ)": 3.13, "r²SCAN-D4": 3.04, "B2GP-PLYP-D3(BJ)": 3.1, "CCSD(T)": 3.08}], "agreement": {"margin": 0.05, "all methods": {"on_each_member's_sign": {"agree": 6, "disagree": 0}, "on_each_pair's_order": {"agree": 14, "disagree": 0, "too_close_to_tell": 1}}, "PBE0-D3(BJ) against ωB97M-V": {"on_each_member's_sign": {"agree": 6, "disagree": 0}, "on_each_pair's_order": {"agree": 14, "disagree": 0, "too_close_to_tell": 1}, "mean_difference": 0.188, "mean_absolute_difference_as_percent_of_the_mean_size": 10.8, "mean_absolute_difference_in_changes_between_members_as_percent_of_their_mean_size": 17.1}, "r²SCAN-D4 against ωB97M-V": {"on_each_member's_sign": {"agree": 6, "disagree": 0}, "on_each_pair's_order": {"agree": 14, "disagree": 0, "too_close_to_tell": 1}, "mean_difference": 0.182, "mean_absolute_difference_as_percent_of_the_mean_size": 13.1, "mean_absolute_difference_in_changes_between_members_as_percent_of_their_mean_size": 21.1}, "B2GP-PLYP-D3(BJ) against ωB97M-V": {"on_each_member's_sign": {"agree": 6, "disagree": 0}, "on_each_pair's_order": {"agree": 14, "disagree": 0, "too_close_to_tell": 1}, "mean_difference": 0.07, "mean_absolute_difference_as_percent_of_the_mean_size": 5.5, "mean_absolute_difference_in_changes_between_members_as_percent_of_their_mean_size": 10.3}, "CCSD(T) against ωB97M-V": {"on_each_member's_sign": {"agree": 6, "disagree": 0}, "on_each_pair's_order": {"agree": 14, "disagree": 0, "too_close_to_tell": 1}, "mean_difference": 0.00167, "mean_absolute_difference_as_percent_of_the_mean_size": 2.8, "mean_absolute_difference_in_changes_between_members_as_percent_of_their_mean_size": 5.7}}}, {"quantity": "the threshold at 0 K of dissociative ionisation, in eV", "methods_and_checks": ["A threshold is the least energy that an electron has to bring for the parts at rest, with no barrier or resonance calculated, and a negative one means that the step gives out energy. Single points in PySCF, in a triple-zeta basis with diffuse functions (quadruple zeta for CCSD(T)), on ωB97X-D3(BJ) structures, with a shared spin–orbit shift and, unless the value is vertical, zero-point energy. A member may never have been made. Each ion has the lowest form that any start reached. Other isomers weren't searched for, and may lie lower. The check that follows covers only the members that are marked as within it. On 16 measured thresholds of dissociative ionisation (of halomethanes, three hydrides and three carbonyls), ωB97M-V is off by a mean of 0.25 eV (2.1%), which passes the limit of 3% that was set beforehand, as do its trends."], "members": [{"member": "e⁻ + ZnMe(OEt) → Zn(OEt)⁺ + CH3 + 2 e⁻", "note": "In ωB97M-V the form found of Zn(OEt)⁺ lies 0.81 eV above Zn and OEt⁺ (rearranged), so it's at best metastable, and a loose complex of those would be lower.", "ωB97M-V": 11.41, "PBE0-D3(BJ)": 11.28, "r²SCAN-D4": 11.23, "B2GP-PLYP-D3(BJ)": 11.31, "CCSD(T)": 11.39}, {"member": "e⁻ + BMe(OEt) → B(OEt)⁺ + CH3 + 2 e⁻", "ωB97M-V": 11.11, "PBE0-D3(BJ)": 11.2, "r²SCAN-D4": 11.0, "B2GP-PLYP-D3(BJ)": 10.99, "CCSD(T)": 11.11}, {"member": "e⁻ + AlMe(OEt) → Al(OEt)⁺ + CH3 + 2 e⁻", "ωB97M-V": 9.98, "PBE0-D3(BJ)": 10.03, "r²SCAN-D4": 9.88, "B2GP-PLYP-D3(BJ)": 9.87, "CCSD(T)": 9.99}, {"member": "e⁻ + GaMe(OEt) → Ga(OEt)⁺ + CH3 + 2 e⁻", "ωB97M-V": 9.64, "PBE0-D3(BJ)": 9.64, "r²SCAN-D4": 9.7, "B2GP-PLYP-D3(BJ)": 9.83, "CCSD(T)": 9.9}, {"member": "e⁻ + InMe(OEt) → In(OEt)⁺ + CH3 + 2 e⁻", "ωB97M-V": 8.84, "PBE0-D3(BJ)": 8.74, "r²SCAN-D4": 8.77, "B2GP-PLYP-D3(BJ)": 8.82, "CCSD(T)": 8.93}, {"member": "e⁻ + SiMe(OEt) → Si(OEt)⁺ + CH3 + 2 e⁻", "ωB97M-V": 9.13, "PBE0-D3(BJ)": 9.28, "r²SCAN-D4": 9.15, "B2GP-PLYP-D3(BJ)": 9.08, "CCSD(T)": 9.23}], "agreement": {"margin": 0.05, "all methods": {"on_each_member's_sign": {"agree": 6, "disagree": 0}, "on_each_pair's_order": {"agree": 14, "disagree": 0, "too_close_to_tell": 1}}, "PBE0-D3(BJ) against ωB97M-V": {"on_each_member's_sign": {"agree": 6, "disagree": 0}, "on_each_pair's_order": {"agree": 15, "disagree": 0}, "mean_difference": 0.01, "mean_absolute_difference_as_percent_of_the_mean_size": 0.9, "mean_absolute_difference_in_changes_between_members_as_percent_of_their_mean_size": 10.6}, "r²SCAN-D4 against ωB97M-V": {"on_each_member's_sign": {"agree": 6, "disagree": 0}, "on_each_pair's_order": {"agree": 15, "disagree": 0}, "mean_difference": -0.0633, "mean_absolute_difference_as_percent_of_the_mean_size": 0.9, "mean_absolute_difference_in_changes_between_members_as_percent_of_their_mean_size": 8.5}, "B2GP-PLYP-D3(BJ) against ωB97M-V": {"on_each_member's_sign": {"agree": 6, "disagree": 0}, "on_each_pair's_order": {"agree": 14, "disagree": 0, "too_close_to_tell": 1}, "mean_difference": -0.035, "mean_absolute_difference_as_percent_of_the_mean_size": 1.0, "mean_absolute_difference_in_changes_between_members_as_percent_of_their_mean_size": 9.8}, "CCSD(T) against ωB97M-V": {"on_each_member's_sign": {"agree": 6, "disagree": 0}, "on_each_pair's_order": {"agree": 15, "disagree": 0}, "mean_difference": 0.0733, "mean_absolute_difference_as_percent_of_the_mean_size": 0.8, "mean_absolute_difference_in_changes_between_members_as_percent_of_their_mean_size": 9.3}}}, {"quantity": "the threshold at 0 K of dissociative attachment, with the electron on what remains, in eV", "methods_and_checks": ["A threshold is the least energy that an electron has to bring for the parts at rest, with no barrier or resonance calculated, and a negative one means that the step gives out energy. Single points in PySCF, in a triple-zeta basis with diffuse functions (quadruple zeta for CCSD(T)), on ωB97X-D3(BJ) structures, with a shared spin–orbit shift and, unless the value is vertical, zero-point energy. A member may never have been made. Each ion has the lowest form that any start reached. Other isomers weren't searched for, and may lie lower. Thresholds of attachment aren't checked against measurements."], "members": [{"member": "e⁻ + ZnMe(OEt) → Zn(OEt)⁻ + CH3", "ωB97M-V": 1.54, "PBE0-D3(BJ)": 1.5, "r²SCAN-D4": 1.39, "B2GP-PLYP-D3(BJ)": 1.5, "CCSD(T)": 1.58}, {"member": "e⁻ + BMe(OEt) → B(OEt)⁻ (as loosely held pieces) + CH3", "note": "B(OEt)⁻ has 1 stretched or broken C–O bond (3.29 Å). Without the long bond, its pieces are BO (Hirshfeld charge -0.92) and C2H5 (Hirshfeld charge -0.08). So this value isn't comparable with an intact ion's.", "ωB97M-V": 1.49, "PBE0-D3(BJ)": 1.77, "r²SCAN-D4": 1.5, "B2GP-PLYP-D3(BJ)": 1.5, "CCSD(T)": 1.44}, {"member": "e⁻ + InMe(OEt) → In(OEt)⁻ + CH3", "ωB97M-V": 0.51, "PBE0-D3(BJ)": 0.42, "r²SCAN-D4": 0.32, "B2GP-PLYP-D3(BJ)": 0.41, "CCSD(T)": 0.41}, {"member": "e⁻ + SiMe(OEt) → Si(OEt)⁻ + CH3", "ωB97M-V": 2.87, "PBE0-D3(BJ)": 2.51, "r²SCAN-D4": 2.29, "B2GP-PLYP-D3(BJ)": 2.68, "CCSD(T)": 2.69}], "agreement": {"margin": 0.05, "all methods": {"on_each_member's_sign": {"agree": 4, "disagree": 0}, "on_each_pair's_order": {"agree": 5, "disagree": 1}}, "PBE0-D3(BJ) against ωB97M-V": {"on_each_member's_sign": {"agree": 4, "disagree": 0}, "on_each_pair's_order": {"agree": 5, "disagree": 0, "too_close_to_tell": 1}, "mean_difference": -0.0525, "mean_absolute_difference_as_percent_of_the_mean_size": 12.0, "mean_absolute_difference_in_changes_between_members_as_percent_of_their_mean_size": 27.6}, "r²SCAN-D4 against ωB97M-V": {"on_each_member's_sign": {"agree": 4, "disagree": 0}, "on_each_pair's_order": {"agree": 5, "disagree": 0, "too_close_to_tell": 1}, "mean_difference": -0.228, "mean_absolute_difference_as_percent_of_the_mean_size": 14.5, "mean_absolute_difference_in_changes_between_members_as_percent_of_their_mean_size": 25.4}, "B2GP-PLYP-D3(BJ) against ωB97M-V": {"on_each_member's_sign": {"agree": 4, "disagree": 0}, "on_each_pair's_order": {"agree": 5, "disagree": 0, "too_close_to_tell": 1}, "mean_difference": -0.08, "mean_absolute_difference_as_percent_of_the_mean_size": 5.3, "mean_absolute_difference_in_changes_between_members_as_percent_of_their_mean_size": 9.3}, "CCSD(T) against ωB97M-V": {"on_each_member's_sign": {"agree": 4, "disagree": 0}, "on_each_pair's_order": {"agree": 5, "disagree": 0, "too_close_to_tell": 1}, "mean_difference": -0.0725, "mean_absolute_difference_as_percent_of_the_mean_size": 5.8, "mean_absolute_difference_in_changes_between_members_as_percent_of_their_mean_size": 10.0}}}]}